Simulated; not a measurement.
{"formula": "Ba(O2)3", "space_group": "C2/c", "property": "quasiparticle band gap", "method": {"name": "G₀W₀ from r²SCAN, without phonons or spin–orbit coupling, but for the values that name the coupling", "program": "VASP 6.6.1", "known_error": "We have no test on such magnets, and in our tests on 16 magnetic insulators of 3d metals, G₀W₀ from r²SCAN missed the measured gap, mostly an optical one, by 0.35 eV on average and by 1.1 at worst, and was usually too narrow. Our tests of G₀W₀ on magnets broadened the response by 0.4 eV, and not by 0.1 as here, and didn't use VASP's spectral method."}, "notes": ["The least direct gap is taken within one spin.", "VASP gives the quasiparticle levels, in the ground state's magnetic order, and our own scripts extrapolate them in k-points and basis and interpolate them between k-points.", "Coordinates of k are in the reciprocal axes of the conventional cell.", "The remaining notes are on the crystal's structure and ground state.", "r²SCAN can choose the wrong magnetic order, or give one to a crystal that really has none."], "caution": "Some of these results are doubtful; see the notes after them.", "values": {"band_gap_eV": 1.57, "gap_type": "indirect, but nearly direct", "valence_top_at": "zone-boundary point k = (1, 0, 0)", "conduction_bottom_at": "near k = (0.17, 0.06, 0.33)", "least_direct_gap_eV": 1.61, "least_direct_gap_at": "zone-boundary point k = (1, 0, 0)", "numerical_error_eV": 0.1, "band_gap_with_spin_orbit_eV": 1.57, "band_gap_in_r²SCAN_eV": 0.47, "distance_between_the_two_spins'_valence_tops_eV": 0.88, "distance_between_the_two_spins'_conduction_bottoms_eV": 4.24, "quasiparticle_weight_at_valence_top": 0.53, "quasiparticle_weight_at_conduction_bottom": 0.48}, "structure": {"cell": {"a": 9.588, "b": 5.938, "c": 8.003, "beta": 91.53}, "sites": [["Ba", "4e", 0, 0.2201, 0.25], ["O", "8f", 0.0428, 0.4343, 0.9582], ["O", "8f", 0.1602, 0.0599, 0.5329], ["O", "8f", 0.2082, 0.153, 0.6643]], "relaxed_in": "r²SCAN", "starting_structure": "a calculated one from the Materials Project"}, "ground_state": {"method": "r²SCAN", "program": "our DFT code", "energy_above_hull_meV_per_atom": 76, "band_gap_eV": 0.47, "magnetic_order": "ferromagnetic", "kind_of_order_is_decided_in_this_method": false}, "notes_on_the_results": {"notes": ["Both edges belong to the minority spin.", "Other k-points, in another valley or along a flat band, lie so near an edge in energy that whether the gap is direct is too close to tell.", "The valence top of the minority spin lies 0.88 eV above the other spin's, and the conduction bottom of the minority spin lies 4.24 eV below the other spin's. The two bottoms lie 4.19 eV apart in r²SCAN.", "By their charge within the atoms' spheres, at the nearest k-points that were calculated, the states at the top are 76% O p, and those at the bottom 71% O p. Those at the other spin's bottom are 13% Ba d and 11% O p. At the other spin's bottom, most of the charge lies between the spheres. At the k-points that were calculated, the lowest empty level with 35% or more of its charge in d orbitals lies 6.95 eV above the bottom. It has 36% in them, with most on Ba. In r²SCAN that margin is 6.81 eV. The bands are mixed, so counting d levels from another share moves G₀W₀'s margin, to 5.98 eV from 30%. In these runs r²SCAN's own gap is 0.47 eV. The electrons' permittivity ε∞, in the RPA on r²SCAN's orbitals, is 4.5 on the finest mesh, and 5.1 on the one before. The quasiparticles' weights Z are 0.53 at the top and 0.48 at the bottom.", "Convergence: meshes of 3, 8 and 16 k-points, with the screening and the empty bands cut off at 100 eV, put the two edge states 1.54 eV apart. Extrapolating the mesh changes that by −0.01 eV, and extrapolating the basis by +0.03 eV. These steps are numerical, and only their sum is G₀W₀'s gap. The basis's effect was found on a coarse mesh, with cutoffs of up to 360 eV, and carried to these states by a fit on their orbitals. The gap's numerical error is about ±0.10 eV, mostly from the basis. The error of the conduction bottoms' distance is about ±0.09 eV.", "With spin–orbit coupling and the spins along c, the gap is 1.57 eV, the two spins' conduction bottoms lie 4.23 eV apart and the lowest empty d level lies 6.95 eV above the bottom. The shifts are those of like states in PBEsol, at the edges' k-points and others near them in energy. They are found in a fixed potential, so any reordering of the d orbitals is left out. Self-consistent r²SCAN was tried first, but didn't finish, or didn't reach this state or find its like levels.", "With a weight Z as low as 0.48 the one-step correction is unreliable, which the numerical error doesn't cover.", "The main G₀W₀ runs broaden the response by 0.1 eV, on 512 frequencies, and find the self-energy by VASP's spectral method, with their GW step on an unpatched build. Those for the basis's effect, of which only the differences are used, broaden it by 0.4 eV, on 128, without that method. The numerical error has no term for either broadening, which can leave the gap too wide where the starting gap is narrow.", "The numerical error leaves out that of the integral over frequency in the basis's runs, which is least accurate for empty d levels.", "The remaining notes are on the crystal's structure and ground state.", "Started from a learned potential's guess instead, DFT relaxes the crystal into another form, with space group Cc and 15.89 Å³ per atom, which is 4 meV per atom lower.", "Another structure of this formula, one from the Materials Project in space group Pbca, lies 5 meV per atom below the crystal."]}, "run_times": {"this_property": ["Our DFT code, r²SCAN single point with band energies (14 atoms, 180 k-points, bands at 3 k-points, spin-polarised): 15 s on 16 vCPUs (AMD EPYC)."]}}